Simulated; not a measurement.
{"material": "amorphous Zn₆₉Hf₂₆Si₅ oxide", "family": "amorphous oxide semiconductors", "design": {"base": "Zn", "second": "Hf", "second_percent": 26, "third": "Si", "third_percent": 5, "fourth": null, "fourth_percent": 0}, "nominal_atomic_percent": {"Hf": 11.26, "O": 56.71, "Si": 2.16, "Zn": 29.87}, "method": "One cell of this glass, which learned potentials quenched from the melt and DFT then relaxed. One cell's values scatter about the glass's. Springs kept the hot anions from pairing. So fast a quench leaves more disorder than a real glass has, and the composition may really crystallise or unmix. VASP then calculated the cells in r²SCAN+rVV10 at one k-point, without spin. A cell counts as relaxed if no force is over 0.15 eV/Å. A learned potential proposes how the ions follow a strain or a field, and directions in which it slides are pinned. That can leave one cell's modulus a fifth too high. The moduli are Voigt's averages, an upper bound. Neighbours are counted within 1.32 times the cation's usual distance to its three nearest anions, and their means are over the cations. The mean bond length averages each kind of bond's median. The formation energy is from the elements' crystals and molecules, whose runs had their own cutoff and k-meshes, with no correction. The electrons' responses are plain r²SCAN's. The spectrum is of independent electrons on a finer mesh, with the empty bands raised by HSE06's shift. Tauc's line is fitted where α is 30,000 to 200,000 per cm, and no gap is given where it ends well below the cells' lowest transitions. The index is at 633 nm, from ε∞ in a finite field, with that spectrum's dispersion.", "check_against_measurements": {"summary": "Against measurements on dense films and bulk glasses of oxides and oxynitrides, this method's mean error, and its root-mean-square error in a change, were: density 1% low and 5% (45 cases); Young's modulus 18% low and 21% (29 cases); index 1% high and 3% (34 cases); dielectric constant κ 3% low and 37% (76 cases); Tauc gap 13% low and 23% (31 cases, and 1 with no value). Over amorphous materials of all sorts, they were 1% high and 2% for 50 bond lengths, and 1% high and 13% for 53 coordination numbers. No formation energy or thermal conductivity was compared.", "properties": {"density": {"bar": "met", "least_change_taken_as_resolved": "12%"}, "Young's modulus": {"bar": "missed, with an error in a change of 21% (23% among films), against a bar of 11% and 64% for predicting no change", "least_change_taken_as_resolved": "26%"}, "refractive index": {"bar": "missed, with an error in a change of 4.1% among films, against a bar of 3.5% and 19% for predicting no change", "least_change_taken_as_resolved": "7%"}, "dielectric constant κ": {"bar": "missed, with an error in a change of 37% (45% among films), against a bar of 15% and 90% for predicting no change", "least_change_taken_as_resolved": "57%"}, "mean bond length": {"bar": "missed, with an error in a change of 2.7% among films, against a bar of 2% and 22% for predicting no change", "least_change_taken_as_resolved": "4%"}, "mean coordination number": {"bar": "missed, with an error in a change of 13% (15% among films), against a bar of 10% and 69% for predicting no change", "least_change_taken_as_resolved": "17%"}}}, "atoms_in_the_cell": {"Hf": 11, "O": 56, "Si": 2, "Zn": 30}, "density_g_per_cm3": 6.526, "youngs_modulus_gpa": 78.828, "mean_coordination": 4.674, "mean_bond_length_angstrom": 2.007, "formation_energy_ev_per_atom": -2.312, "static_dielectric_constant": 15.386, "refractive_index": 1.985, "bulk_modulus_gpa": 83.855, "shear_modulus_gpa": 29.341, "electronic_dielectric_constant": 3.802, "hse06_gap_between_levels_at_gamma_ev": 3.324, "failures": [], "structure_from_the_learned_potential": {"cubic_cell_side_angstrom": 10.845, "positions_angstrom": {"Hf": [[5.332, 1.654, 10.121], [3.34, 3.762, 8.52], [6.715, 5.223, 3.863], [6.668, 5.588, 7.192], [5.148, 2.334, 3.176], [3.043, 0.214, 8.052], [8.179, 10.652, 2.79], [2.355, 0.775, 4.385], [0.49, 4.236, 10.401], [8.167, 3.08, 1.739], [7.933, 9.788, 10.425]], "O": [[6.11, 6.995, 2.927], [8.756, 10.092, 7.685], [3.625, 0.211, 10.201], [10.405, 4.729, 6.002], [1.783, 9.561, 4.438], [7.023, 1.562, 2.768], [6.92, 2.497, 7.791], [9.879, 8.881, 9.95], [6.966, 10.088, 4.512], [7.075, 2.594, 0.02], [9.528, 2.324, 8.755], [1.583, 3.221, 1.139], [3.932, 9.262, 8.243], [0.761, 0.772, 0.051], [4.19, 1.833, 8.378], [5.715, 2.023, 5.364], [7.017, 5.147, 9.445], [6.67, 6.541, 5.402], [8.359, 6.558, 7.589], [7.401, 7.778, 10.532], [6.69, 9.835, 1.326], [1.518, 2.934, 9.186], [7.259, 4.126, 5.739], [3.774, 8.935, 1.588], [3.127, 2.64, 3.668], [10.335, 5.742, 9.324], [0.449, 7.765, 7.233], [9.032, 10.755, 0.907], [4.752, 6.355, 0.289], [9.594, 3.668, 0.435], [9.635, 10.417, 4.29], [4.484, 3.52, 10.221], [8.556, 8.579, 2.785], [5.015, 8.906, 5.819], [2.594, 3.56, 6.645], [4.414, 0.397, 3.603], [8.32, 1.597, 5.779], [5.514, 7.255, 7.87], [2.291, 5.342, 9.301], [3.069, 7.312, 6.678], [5.02, 4.25, 4.11], [8.586, 4.692, 3.2], [4.643, 1.591, 1.261], [0.557, 8.584, 1.786], [4.889, 4.598, 7.408], [6.344, 4.084, 2.05], [0.798, 1.789, 5.129], [1.094, 10.772, 8.141], [0.764, 5.874, 0.774], [2.048, 7.888, 10.068], [9.53, 1.835, 2.713], [0.241, 6.993, 4.171], [6.742, 0.204, 9.524], [3.387, 0.424, 6.123], [1.805, 0.547, 2.418], [2.892, 5.935, 2.366]], "Si": [[7.057, 2.549, 6.176], [4.382, 8.178, 7.097]], "Zn": [[7.254, 7.843, 1.652], [3.237, 9.235, 10.52], [8.546, 6.482, 9.523], [10.203, 6.117, 7.291], [1.971, 7.004, 8.288], [6.441, 8.251, 4.615], [5.754, 7.054, 9.729], [0.009, 9.969, 0.532], [5.224, 10.82, 5.343], [0.167, 7.392, 10.538], [0.849, 3.43, 6.092], [2.616, 4.067, 2.531], [9.935, 5.427, 4.331], [1.093, 6.705, 2.472], [2.783, 6.201, 0.156], [4.956, 10.476, 1.891], [1.508, 8.045, 5.58], [4.224, 3.713, 5.737], [0.275, 1.761, 1.689], [5.813, 4.602, 0.197], [8.385, 10.295, 5.852], [10.53, 9.364, 8.065], [8.161, 3.465, 9.442], [4.388, 7.126, 2.103], [8.234, 1.036, 8.188], [2.608, 1.385, 0.724], [2.149, 9.434, 2.528], [10.343, 8.73, 3.541], [0.281, 1.41, 9.125], [9.868, 1.548, 4.627]]}}, "structure_relaxed_by_dft": {"cubic_cell_side_angstrom": 10.746, "positions_angstrom": {"Hf": [[5.246, 1.681, 9.979], [3.341, 3.758, 8.299], [6.702, 5.177, 3.824], [6.69, 5.515, 7.148], [5.062, 2.356, 3.214], [2.949, 0.16, 7.982], [8.196, 10.598, 2.795], [2.267, 0.796, 4.376], [0.491, 4.14, 10.202], [8.091, 2.999, 1.751], [7.9, 9.747, 10.281]], "O": [[6.151, 6.955, 2.894], [8.608, 9.955, 7.77], [3.628, 0.183, 10.071], [10.133, 4.468, 6.036], [1.678, 9.414, 4.383], [6.938, 1.523, 2.724], [6.75, 2.568, 7.735], [9.811, 8.746, 9.916], [6.936, 9.997, 4.454], [6.984, 2.639, 10.745], [9.438, 2.352, 8.548], [1.642, 3.165, 0.986], [3.844, 9.114, 8.138], [0.803, 0.77, 10.728], [4.051, 1.835, 8.233], [5.677, 1.959, 5.237], [7.013, 5.146, 9.325], [6.653, 6.483, 5.364], [8.313, 6.653, 7.478], [7.342, 7.755, 10.427], [6.716, 9.773, 1.319], [1.36, 2.902, 8.688], [7.2, 4.077, 5.631], [3.83, 8.86, 1.565], [3.028, 2.639, 3.646], [10.208, 5.611, 9.213], [0.484, 7.595, 7.173], [8.987, 0.051, 0.839], [4.761, 6.27, 0.314], [9.58, 3.438, 0.433], [9.582, 10.339, 4.376], [4.441, 3.553, 10.034], [8.677, 8.569, 2.688], [4.946, 8.806, 5.714], [2.348, 4.176, 6.544], [4.298, 0.395, 3.549], [8.22, 1.55, 5.844], [5.534, 7.204, 7.787], [2.264, 5.19, 9.31], [3.109, 7.101, 6.568], [4.907, 4.333, 4.053], [8.553, 4.62, 3.113], [4.594, 1.617, 1.233], [0.648, 8.465, 1.739], [4.838, 4.657, 7.254], [6.268, 3.993, 2.089], [0.829, 1.767, 5.362], [1.012, 10.57, 8.019], [0.676, 5.72, 0.793], [2.09, 7.727, 9.979], [9.46, 1.792, 2.791], [0.257, 6.84, 4.198], [6.649, 0.251, 9.408], [3.324, 0.36, 6.066], [1.685, 0.537, 2.417], [2.869, 5.896, 2.343]], "Si": [[6.93, 2.529, 6.116], [4.366, 8.054, 7.003]], "Zn": [[7.318, 7.805, 1.645], [3.27, 9.093, 10.413], [8.534, 6.571, 9.401], [10.096, 5.983, 7.171], [1.981, 6.823, 8.211], [6.423, 8.179, 4.574], [5.719, 6.981, 9.642], [0.033, 9.899, 0.583], [5.168, 10.716, 5.27], [0.227, 7.33, 10.565], [0.687, 3.217, 6.67], [2.532, 4.027, 2.46], [9.903, 5.219, 4.357], [1.013, 6.571, 2.468], [2.791, 6.063, 0.221], [5.003, 10.42, 1.879], [1.549, 7.851, 5.521], [3.806, 4.505, 5.51], [0.195, 1.795, 1.566], [5.794, 4.535, 0.209], [8.305, 10.154, 5.885], [10.396, 9.146, 7.997], [8.129, 3.474, 9.358], [4.41, 7.056, 2.11], [8.076, 1.072, 8.098], [2.615, 1.323, 0.762], [2.224, 9.347, 2.502], [10.411, 8.709, 3.606], [0.191, 1.298, 8.989], [9.825, 1.577, 4.733]]}}, "run_times": ["melt and quench on the learned potential PET-MAD-S 1.6 (with VASP's single points, to correct its pressure), 6 runs (99 to 102 atoms): 1,685 to 5,227 s each on 16 vCPUs (AMD EPYC, Intel Xeon).", "r²SCAN+rVV10 relaxation in VASP, 6 runs (99 to 102 atoms): 924 to 7,073 s each on 16 vCPUs (AMD EPYC, Intel Xeon).", "r²SCAN response to a field in VASP, 4 runs (99 to 102 atoms): 1,944 to 2,326 s each on 16 vCPUs (AMD EPYC).", "r²SCAN+rVV10 force constants in VASP, 4 runs (99 to 102 atoms): 1,090 to 2,326 s each on 16 vCPUs (AMD EPYC, Intel Xeon).", "r²SCAN+rVV10 elastic constants in VASP, 6 runs (99 to 102 atoms): 2,050 to 3,478 s each on 16 vCPUs (AMD EPYC, Intel Xeon).", "HSE06 levels in VASP, 4 runs (99 to 102 atoms): 217 to 319 s each on 16 vCPUs (AMD EPYC, Intel Xeon).", "r²SCAN optical spectrum in VASP, 4 runs (99 to 102 atoms): 1,742 to 2,259 s each on 16 vCPUs (AMD EPYC)."]}